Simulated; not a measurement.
{"formula": "Sr2Au3Ga4Si2", "space_group": "Cmmm", "property": "optical response and colour of a metal", "method": {"name": "r²SCAN", "program": "dft", "known_error": "In our tests on 21 metals, its reflectance near 633 nm missed the measured one by 4 percentage points in the median, but by 19 to 28 in copper, TiN and AuAl₂, and in an earlier test by 38 in VN."}, "notes": ["The spectrum is that of independent particles, without local fields or spin–orbit coupling. The free electrons' damping isn't calculated, but taken as 0.1 eV. The transitions between bands are smeared by 0.1 eV, and their lifetimes, which would smooth peaks and dips, are left out.", "A reflectance is a flat surface's at normal incidence, and the colour is that of its mirror reflection in daylight. They and ε are means over polarisations. The film is free-standing and has that mean ε, and the sunlight is AM1.5G. The sphere is far smaller than the wavelength, and a value for a range is a mean over photon energy.", "r²SCAN puts the filled d bands of Au too high, so any transitions from them begin too low, in a true metal by some tenths of an eV.", "The lowest plasmon is taken as the first energy at which ε₁ rises through zero with an ε₂ under 2, or under 5 if that zero is sharp. The strongest peak of energy loss can lie far higher. Over 8 eV ε₁ often grazes zero, so the plasmon can be many eV wide, and another zero could have counted. Its energy hasn't been tested against measurement."], "structure": {"cell": {"a": 4.244, "b": 24.299, "c": 4.475}, "sites": [["Sr", "4i", 0, 0.1733, 0], ["Au", "2a", 0, 0, 0], ["Au", "4j", 0, 0.3765, 0.5], ["Ga", "4i", 0, 0.4376, 0], ["Ga", "4j", 0, 0.0591, 0.5], ["Si", "4j", 0, 0.2751, 0.5]], "relaxed_in": "r²SCAN", "starting_structure": "a calculated one, made by putting other elements into a structure from the Materials Project or the Crystallography Open Database and relaxing it with the learned potential PET-OMat"}, "values": {"unscreened_plasma_energy_of_free_electrons_eV": 5.08, "least_unscreened_plasma_energy_over_polarisations_eV": 3.33, "polarisation_of_plasmon_and_onset": "along a", "lowest_plasmon_eV": 13.0, "interband_onset_eV": null, "reflectance_percent": {"450 nm": 52, "550 nm": 53, "633 nm": 54, "650 nm": 55}, "permittivity_at_633_nm": {"ε1": -2.8, "ε2": 15}, "interband_ε2": {"0.5 eV": 58, "0.75 eV": 35, "1 eV": 28, "1.25 eV": 26, "1.5 eV": 19, "2 eV": 15, "3 eV": 12, "5 eV": 5.6}, "plasmonic_quality_−ε1/ε2_at_633_nm": 0.19, "colour_CIELAB": {"L*": 78, "a*": 0, "b*": 0, "C*": 1}, "sunlight_absorbed_by_an_opaque_piece_percent": 37, "daylight_through_a_10_nm_film_percent": 29, "width_of_hyperbolic_range_eV": 0.0, "absorption_of_a_small_sphere_in_water_um2_per_um3": {"400 to 700 nm": 19, "700 to 1350 nm": 5.5}, "mean_interband_ε2_from_800_to_2500_nm": 31}, "ground_state": {"method": "r²SCAN", "program": "dft", "energy_above_hull_meV_per_atom": 27, "magnetic_order": "none"}, "notes_on_the_results": {"notes": ["The free electrons' plasma energy is 5.08 eV (6.0 along a, 3.3 along b and 5.5 along c). The plasmon is given for light polarised along a, where the crystal conducts best. With the transitions between bands, the lowest plasmon lies at 13.00 eV, where that polarisation's ε₁ rises through zero and ε₂, with the free electrons' part, is 0.91.", "For light polarised along a, the ε₂ of the transitions between bands is already over 1 at 0.3 eV, the lowest energy that is looked at, so no onset is given. A clear window, in which it stays under 1 just above the plasmon, is looked for only where the plasmon lies under 5 eV.", "At 633 nm, depending on the polarisation, it reflects 58% along a, 50% along b and 53% along c, a contrast of 7 points by the unrounded values.", "The absorption of a small sphere of it in water has no strong, clear peak between 0.5 and 5 eV, but rises to 84 μm² per μm³ by 5 eV. The sphere's plasmon needs ε₁ near −3.5 and a small ε₂.", "From 2.03 eV to 3.21 eV, ε₁ is negative for one polarisation and positive for another, and that is the widest of several such stretches. But to count as hyperbolic it has to be larger in size than ε₂ in both, and no such range is 0.05 eV wide. Within that stretch it comes nearest at 2.28 eV, where ε is −3.9 + 15i along a, 3.2 + 16i along b and −5.4 + 15i along c."]}, "run_times": {"this_property": ["r²SCAN single point with independent-particle optics (11 atoms, 280 k-points, 147 bands, k·p interpolation between the k-points): 3.1 min on 4 vCPUs (AMD EPYC)."]}}